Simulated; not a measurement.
{"formula": "Ca2Pd3", "space_group": "Immm", "property": "plasma frequency and Fermi velocity", "method": {"name": "r²SCAN", "program": "The DFT code and BoltzTraP2 26.3.1", "known_error": "In our tests on 28 metals, its plasma frequencies missed the measured ones by 13% in the median and were mostly too high, most of all in the magnets Fe and FeSn, at 1.7 and 2.6 times the measured."}, "notes": ["BoltzTraP2 interpolated the bands from 2158 irreducible k-points. The sums over the Fermi surface are at 300 K, without spin–orbit coupling. The plasma frequency is Drude's, unscreened. All electrons are taken to have one mean free path λ, which isn't calculated. Correlations that make electrons heavier are left out."], "structure": {"cell": {"a": 4.513, "b": 5.5, "c": 8.437}, "sites": [["Ca", "4i", 0, 0, 0.3002], ["Pd", "2b", 0, 0.5, 0.5], ["Pd", "4g", 0, 0.2594, 0]], "relaxed_in": "r²SCAN", "starting_structure": "a calculated one from the Alexandria database"}, "values": {"plasma_frequency_eV": 3.71, "rms_fermi_velocity_1e5_m_per_s": 6.01, "resistivity_times_mean_free_path_1e-16_ohm_m2": 22.8, "lowest_plasma_frequency_eV": 3.09, "highest_plasma_frequency_eV": 4.09, "resistivity_times_mean_free_path_along_best_axis_1e-16_ohm_m2": 19.1, "resistivity_times_mean_free_path_along_worst_axis_1e-16_ohm_m2": 35.5}, "ground_state": {"method": "r²SCAN", "program": "dft", "energy_above_hull_meV_per_atom": 7, "magnetic_order": "none"}, "notes_on_the_results": {"notes": ["The plasma frequency is 4.09 eV along b, 3.87 along a and 3.09 along c, with a root mean square of 3.71. On their own k-mesh, these sums have 0.31 states per eV and atom at the Fermi level.", "The resistivity times λ is 19.1 × 10⁻¹⁶ Ω m² along b, 19.6 along a and 35.5 along c, with a harmonic mean of 22.8."]}, "run_times": {"this_property": ["r²SCAN single point with band energies, 5 runs (5 atoms, 480 k-points): from 15 s (bands at 129 k-points) to 29 s (bands at 320 k-points) on 4 vCPUs (AMD EPYC), summing to 1.9 min.", "r²SCAN single point with band energies, 3 runs (5 atoms, 480 k-points): from 13 s (bands at 861 k-points) to 15 s (bands at 1,079 k-points) on 16 vCPUs (AMD EPYC), summing to 41 s.", "BoltzTraP2, band interpolation and Boltzmann transport, 4 runs (5 atoms, 3 bands): from 7 s (129 irreducible k-points) to 32 s (2,158 irreducible k-points) on 4 vCPUs (AMD EPYC), summing to 54 s.", "Together these used 22 vCPU-minutes."]}}